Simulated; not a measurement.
{"formula": "Ba3Ga8", "space_group": "Immm", "property": "Bader charges", "method": {"name": "r²SCAN, with Bader's analysis of the density", "program": "our DFT code", "known_error": "In our tests on over 100 crystals, our DFT code's and VASP's mean charges of an element differed by 0.01 e in the median, and by about 0.3 e at most, in perchlorates, where our DFT code's match a calculation with all the electrons."}, "notes": ["Sites are numbered by element in the order of the structure's list, and are given only where an element's atoms differ by 0.05 e or more.", "A Bader charge is not an oxidation state: in a salt it's usually smaller, and in an alloy it also counts how the atoms share the space.", "Our own script averages the atoms' charges, and gives any maximum of the density on a bond between two like atoms of a non-metal or metalloid to those atoms.", "Electrons between the atoms, as in an electride, count as an atom's unless the density has a maximum there."], "caution": "The crystal's structure or ground state is in some doubt; see the notes after the results.", "structure": {"cell": {"a": 4.44, "b": 4.908, "c": 26.079}, "sites": [["Ba", "2a", 0, 0, 0], ["Ba", "4j", 0.5, 0, 0.1506], ["Ga", "4i", 0, 0, 0.2489], ["Ga", "4i", 0, 0, 0.4501], ["Ga", "4j", 0.5, 0, 0.303], ["Ga", "4j", 0.5, 0, 0.4031]], "relaxed_in": "r²SCAN", "starting_structure": "a calculated one, made by putting other elements into a structure from the Materials Project or the Crystallography Open Database and relaxing it with the learned potential PET-OMat"}, "values": {"mean_charges_e": {"Ba": 1.22, "Ga": -0.46}, "charges_of_unlike_sites_e": {"Ga1": -0.28, "Ga2": -0.6, "Ga3": -0.39, "Ga4": -0.56}, "mean_basin_volumes_Å3": {"Ba": 28.1, "Ga": 25.0}}, "ground_state": {"method": "r²SCAN", "program": "our DFT code", "energy_above_hull_meV_per_atom": 15, "magnetic_order": "antiferromagnetic"}, "notes_on_the_results": {"notes": ["The remaining notes are on the crystal's structure and ground state.", "Only some starts reach its moments, and DFT often gives such a metal moments that the real one lacks, so this one's may not be real."]}, "run_times": {"this_property": ["Our DFT code, r²SCAN single point with Bader charges, 2 runs (11 atoms, 400 k-points, spin-polarised): 89 s to 2.2 min each on 16 vCPUs (AMD EPYC)."]}}